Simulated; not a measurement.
{"formula": "K3Pu3SnSe8", "space_group": "R-3m", "property": "band gap", "method": {"name": "HSE06, without phonons or spin–orbit coupling", "program": "dft", "known_error": "We have no test on such magnets, and in our tests on four magnetic dioxides of actinides HSE06 missed the measured gap by 0.3 eV on average."}, "notes": ["HSE06 with spin–orbit coupling isn't set up here for magnets.", "Spin–orbit coupling, which is left out, splits a partly filled f shell, and may change this gap markedly.", "The remaining notes are on the crystal's structure and ground state.", "A partly filled 5f shell has several states in r²SCAN, and a calculation can end in one that is up to 0.1 eV per atom above the lowest, with another gap and another ranking of the magnetic orders.", "r²SCAN puts the filled 5f levels of plutonium too high and the empty ones too low, which can close a gap, and then makes its magnetic order unreliable.", "r²SCAN+rVV10 can give a metal moments that are too large, or that the real one lacks, and can choose the wrong order."], "caution": "The crystal's structure or ground state is in some doubt; see the notes after the results.", "values": {"band_gap_eV": 0.1, "gap_type": "direct", "valence_top_at": "Γ", "conduction_bottom_at": "Γ", "least_direct_gap_eV": 0.1, "band_gap_with_spin_orbit_eV": null}, "structure": {"cell": {"a": 8.411, "c": 22.865}, "sites": [["K", "9d", 0.5, 0, 0.5], ["Pu", "9e", 0.5, 0, 0], ["Sn", "3a", 0, 0, 0], ["Se", "6c", 0, 0, 0.2631], ["Se", "18h", 0.1728, 0.8272, 0.5998]], "relaxed_in": "r²SCAN+rVV10", "starting_structure": "a calculated one from the Alexandria database"}, "ground_state": {"method": "r²SCAN+rVV10", "program": "dft", "energy_above_hull_meV_per_atom": 31, "band_gap_eV": 0.0, "band_gap_with_spin_orbit_eV": 0.0, "magnetic_order": "ferromagnetic", "kind_of_order_is_decided_in_this_method": false}, "notes_on_the_results": {"notes": ["Both edges belong to the majority spin.", "The remaining notes are on the crystal's structure and ground state.", "The ground state's moments on plutonium are the spins alone, without the orbital moments that spin–orbit coupling brings. The real moments on plutonium, and their order, may be quite different, or they may vanish.", "The magnetic order is undecided, since the lowest states are too close to rank with confidence.", "Spin–orbit coupling takes the ground state's density of states at the Fermi level from 0.52 to 0.63 per eV per atom."]}, "run_times": {"this_property": ["HSE06 single point with band energies, 5 runs (15 atoms, 50 k-points, spin-polarised): from 7.0 min to 14 min (both of those: bands at 6 k-points) on 32 vCPUs (Intel Xeon), summing to 48 min.", "PBEsol+U single point, 3 runs (15 atoms, 9 k-points, spin-polarised): 29 s to 2.9 min each on 4 vCPUs (Intel Xeon), summing to 4.5 min.", "PBEsol+U search for the lowest filling of the orbitals (15 atoms, 9 k-points, spin-polarised, light settings): 7.4 min on 4 vCPUs (Intel Xeon).", "Together these used 27 vCPU-hours."]}}